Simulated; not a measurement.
{"formula": "Y3ScSb4", "space_group": "P2/c", "property": "Mössbauer parameters", "of": {"nucleus": "121Sb"}, "method": {"name": "r²SCAN+rVV10", "program": "dft", "known_error": "In our tests its isomer shifts missed 16 measured ones by 0.5 mm/s on average, and its quadrupole couplings missed 83 measured ones of various elements, three of them Sb's, by 10% in the median."}, "notes": ["The parameters are for atoms at rest. Velocities are for the γ ray of 37.13 keV. The coupling is eQVzz, for the ground level's tabulated quadrupole moment Q of −543 mb (Stone, IAEA, INDC(NDS)-0833, 2021). A site's number counts its element's sites in the structure's order.", "The isomer shift is against InSb, from the density at the nucleus by a straight line that is fitted to the measured shifts of 16 sites. In our tests that line put InSb itself at +0.47 mm/s, and not at zero. How well it ranks similar crystals hasn't been tested.", "Spin–orbit coupling is left out, which can move the gradients at and beside Sb. In our tests it moved some heavy elements' by next to nothing, and Bi's in Bi₂Se₃ by over half."], "values": {"sites": {"Sb1": {"isomer_shift_mm_per_s": 1.43, "quadrupole_coupling_mm_per_s": -1.62, "Vzz_1e21_V_per_m2": 3.7, "asymmetry": 0.07, "Vzz_axis": "along its bonds to Sc and Y"}, "Sb2": {"isomer_shift_mm_per_s": 1.4, "quadrupole_coupling_mm_per_s": 1.66, "Vzz_1e21_V_per_m2": -3.8, "asymmetry": 0.12, "Vzz_axis": "towards a neighbouring Y"}}, "mean_isomer_shift_mm_per_s": 1.41}, "structure": {"cell": {"a": 7.479, "b": 8.636, "c": 7.482, "beta": 109.51}, "sites": [["Y", "2e", 0, 0.1244, 0.25], ["Y", "2e", 0, 0.626, 0.25], ["Y", "2f", 0.5, 0.3741, 0.25], ["Sc", "2f", 0.5, 0.8757, 0.25], ["Sb", "4g", 0.2545, 0.3698, 0.5053], ["Sb", "4g", 0.2603, 0.1195, 0.9996]], "relaxed_in": "r²SCAN+rVV10", "starting_structure": "a calculated one from the Alexandria database"}, "ground_state": {"method": "r²SCAN+rVV10", "program": "dft", "energy_above_hull_meV_per_atom": 14, "magnetic_order": "none"}, "notes_on_the_results": {"notes": ["By Löwdin's projections, Sb1's valence shell holds 1.54 s and 4.02 p electrons, of which the p orbital along the axis of Vzz holds 1.34 electrons, and the two across it 1.34 each on average; Sb2's valence shell holds 1.56 s and 4.03 p electrons, of which the p orbital along the axis of Vzz holds 1.35 electrons, and the two across it 1.34 each on average. These counts move charge from anions to cations, so they compare only between sites with like neighbours, and to about 0.03 electron. In our tests an imbalance of under 0.2 electron followed the gradient poorly. In a few test crystals an s electron was worth about −19 mm/s of shift, and a p electron +1."]}, "run_times": {"this_property": ["r²SCAN+rVV10 single point with electric field gradients, 2 runs (16 atoms): 10 s (192 k-points) and 35 s (432 k-points) on 16 vCPUs.", "r²SCAN+rVV10 single point (16 atoms, 192 k-points): 32 s on 16 vCPUs (Intel Xeon).", "Together these used 21 vCPU-minutes."]}}